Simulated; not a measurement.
{"formula": "SrAs2Se4", "space_group": "P1", "property": "band gap under pressure", "method": {"name": "r²SCAN+rVV10, from cells of slightly less and more volume with the shape and atoms relaxed, at 0 K", "program": "dft", "known_error": "In our tests of r²SCAN on nine mostly stiff crystals without moments, the gap's dE/d ln V was on average 1.0 eV from the measured one and its dE/dP 7 meV per GPa, though a soft crystal's error per GPa can be many times that."}, "caution": "The crystal's structure or ground state is in some doubt; see the notes after the results.", "structure": {"cell": {"a": 5.863, "b": 6.089, "c": 6.121, "alpha": 104.9, "beta": 90.38, "gamma": 108.14}, "sites": [["Sr", "1a", 0, 0, 0], ["As", "1a", 0.41, 0.8552, 0.4357], ["As", "1a", 0.7546, 0.4129, 0.2772], ["Se", "1a", -0.0083, 0.8576, 0.4705], ["Se", "1a", 0.3535, 0.4349, 0.3967], ["Se", "1a", 0.4632, 0.8897, 0.0637], ["Se", "1a", 0.8084, 0.4212, 0.905]], "relaxed_in": "r²SCAN+rVV10", "starting_structure": "a calculated one from the Alexandria database"}, "values": {"gap_slope_with_pressure_meV_per_GPa": -72.5, "gap_slope_with_log_volume_eV": 1.6, "least_direct_gap_slope_with_log_volume_eV": 1.5, "hydrostatic_bulk_modulus_GPa": 22.0}, "ground_state": {"method": "r²SCAN+rVV10", "program": "dft", "energy_above_hull_meV_per_atom": 72, "band_gap_eV": 1.06, "magnetic_order": "none"}, "notes_on_the_results": {"notes": ["With 2% less and more volume (steps of 0.02 in ln V), and the shape and atoms relaxed, the pressure changes by +0.46 and −0.42 GPa, which is a bulk modulus of 22.0 GPa. Each 1% of volume changes a by 0.26%, b by 0.29% and c by 0.44%, and the angles too.", "The r²SCAN+rVV10 gap changes by −32 meV when squeezed and by +32 meV when stretched, so dE/d ln V is 1.60 eV and dE/dP is −72.5 meV per GPa.", "The least direct gap changes by −31 meV when squeezed and by +29 meV when stretched, so its dE/d ln V is 1.50 eV and its dE/dP is −68.3 meV per GPa.", "The remaining notes are on the crystal's structure and ground state.", "At its size, the gap in r²SCAN+rVV10 is typically 20 to 40% too narrow, by our tests, and can be under half the real one."]}, "run_times": {"this_property": ["r²SCAN+rVV10 relaxation in a fixed cell, 11 runs (7 atoms, 210 k-points): from 13 s (3 steps) to 2.1 min (8 steps) on 16 vCPUs, summing to 9.5 min.", "r²SCAN+rVV10 single point with band energies, 3 runs (7 atoms, 48 k-points): from 7 s to 13 s (both of those: bands at 81 k-points) on 16 vCPUs (Intel Xeon), summing to 32 s.", "Together these used 2.7 vCPU-hours."]}}